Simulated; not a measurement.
{"step": "SiH3OC(CF3)(CHC(CF3)(O))* → hfac* + SiH3*", "abbreviations": {"hfac": "hexafluoroacetylacetonate, C5HO2F6"}, "face": "Ir(111)", "about": "Part of a network of reactions for the thermal atomic layer deposition of Ir on itself. In rev-vdW-DF2's tests of this slab with Cl, CO and an adatom, a finer k-mesh than the energies' moved an energy of adsorption by up to 0.02 eV (1.0%), a wider cell (where the site was the same) by 0.05 eV (2.3%), and more held layers by 0.06 eV (2.9%), where the percentages are of those energies' mean size.", "method": "Plane-wave PAW DFT in our DFT code. rev-vdW-DF2 made the structures and vibrations, from starts that learned potentials proposed, and r²SCAN+rVV10, optB88-vdW and RPBE are single points on those structures. optB88-vdW is close kin to rev-vdW-DF2, so their agreement shows little, and RPBE has no dispersion, so it binds large fragments too weakly. A star marks what is adsorbed. Each fragment is alone in its cell on a clean face, where a film that grows is crowded and rough. Energies are electronic, with no zero-point energy unless they say so. The slab is Ir150, with its lowest 100 atoms held, in a cell of 1.61 nm² by 35 Å, with a dipole correction. Its k-mesh is 2×2 shifted for structures and 3×3 shifted for energies, which are extrapolated from a Gaussian smearing of 0.2 eV. Each energy had a search for lower electronic states. rev-vdW-DF2's also tested for a magnet, and the other methods have spin only where it found one. Wavenumbers are with the slab held still, so by the reduced mass the stretch of a bond to one of its atoms is too low, by up to about half where that atom is much the lighter. Reactants and products are each at their lowest found, and apart, from runs that aren't among those timed here. For a metal complex that any cycle doses, a whole silane, H2, O2, O3 and N2O, that is only among the forms in which it lands from the gas. Free molecules and solids were relaxed in rev-vdW-DF2 too, in cells and meshes of their own, and each method has one cutoff for them and the slab. Atoms count as bonded within 1.22 times the sum of their covalent radii plus 0.1 Å, and hollows of different stacking aren't told apart.", "search": "The learned potential PET-MAD began 36 scans and 80 guesses with the bonds half made, and refined the lowest. Another learned potential climbed from 32 copies of the lowest tops. DFT tried 1 of the lowest paths, and a lower one may exist. Moves between sites and conformers are taken to be faster than the step. One calculator jumped between all these structures, which is the likely cause of any warning on its trajectory's energy.", "known_errors": ["Against 15 barriers of small molecules on Ru, Rh, Ir and NiAl, derived from measurements (three are those of functionals that match molecular beams, one of them RPBE), the mean absolute error was 0.41 eV (46% of the mean size) in rev-vdW-DF2, 0.50 (55%) in r²SCAN+rVV10, 0.35 (39%) in optB88-vdW and 0.16 (18%) in RPBE. On average rev-vdW-DF2 put the 7 from the gas 0.56 eV (77%) too low, the 5 splittings on the surface 0.29 eV (31%) too low and the 3 recombinations 0.28 eV (22%) too high. In rev-vdW-DF2, 29 differences between them of over 0.2 eV (0.87 on average) were 58% off, and 86% had the right sign. So rev-vdW-DF2 missed our pass mark (0.2 eV and 25%, with differences under 50% off and 85% right in sign). RPBE met it. Trends between faces are barely tested. No measured case had a halogen, a precursor or a large ligand, or was on Mo or a silicide.", "A random 162 steps were searched again on PET-MAD alone, about three times as hard and from another seed. In rev-vdW-DF2 its top was over 0.1 eV lower (about 14% of a typical barrier) in 24, and that much higher in 11. Only 10 of the lower ones were converged saddles that lead to the products, and those were at most 0.5 eV lower.", "As a test of the program alone, VASP made r²SCAN+rVV10 single points on the same structures for 1099 steps of smaller fragments without spin. Its barriers differed from our DFT code's by a mean 0.004 eV (0.6% of their mean size), and by at most 0.03."], "outcome": "On the lowest proposed path DFT couldn't converge this step's saddle, so the barrier is only an estimate, which may be too high or too low. The top is no stationary point: DFT relaxed it with its reacting coordinates held where PET-MAD's path was highest, and with springs on any other bond within the adsorbate that was about to part. Its distances from the slab were held too, as a first relaxation slid away from that point or was otherwise unsound. ", "reaction_energy_eV": {"rev-vdW-DF2": -1.88, "r²SCAN+rVV10": -2.48, "optB88-vdW": -1.71, "RPBE": 0.1, "range": "2.58 eV, 167% of their mean size (0.77 eV without RPBE)", "signs": "differ, but only by RPBE's"}, "in_rev-vdW-DF2": {"apart": {"SiH3OC(CF3)(CHC(CF3)(O))*": "no bond to the slab", "hfac*": "O to 1 Ir; C to 1 Ir (×3); O to 2 Ir", "SiH3*": "Si to 1 Ir"}, "at_the_top": {"bonds_to_the_slab_Å": "none, and the nearest contact is 2.75 Å", "own_bonds_Å": {"O1–C2": 1.23, "C2–C3": 1.44, "C3–C5": 1.36, "C5–O6": 1.31, "O6–Si7": 1.7, "Si7–H8": 1.49, "Si7–H9": 1.48, "Si7–H10": 1.48, "C5–C11": 1.51, "C11–F12": 1.34, "C11–F13": 1.36, "C11–F14": 1.35, "C2–C15": 1.55, "C15–F16": 1.36, "C15–F17": 1.36, "C15–F18": 1.33}, "bader_charge_e": -0.05, "bader_charges_e": {"O1": -1.08, "C2": 0.99, "C3": 0.0, "C5": 0.69, "O6": -1.34, "Si7": 2.81, "C11": 1.75, "F12": -0.64, "F13": -0.63, "F14": -0.63, "C15": 1.76, "F16": -0.62, "F17": -0.62, "F18": -0.62}, "work_function_eV": {"clean": 5.75, "with_it": 5.62}, "largest_move_of_a_slab_atom_Å": 0.01, "wavenumbers_cm-1": "50i 11i 7 14 21 24 27 46 50 77 84 105 126 204 229 244 305 310 325 333 360 415 485 502 521 544 634 677 677 699 704 718 747 796 820 898 941 948 983 1029 1069 1071 1116 1146 1160 1234 1301 1436 1599 1698 2173 2205 2237 3137", "structure_Å": "O1 0.00 0.00 7.60; C2 0.92 -0.72 7.23; C3 1.23 -1.03 5.86; H4 2.07 -1.67 5.63; C5 0.47 -0.56 4.84; O6 -0.59 0.21 4.84; Si7 -1.32 1.40 5.81; H8 -2.04 2.14 4.75; H9 -0.30 2.29 6.42; H10 -2.30 0.82 6.75; C11 0.81 -0.93 3.41; F12 1.88 -1.74 3.28; F13 1.07 0.22 2.73; F14 -0.25 -1.54 2.83; C15 1.84 -1.38 8.29; F16 3.13 -0.99 8.10; F17 1.80 -2.73 8.15; F18 1.48 -1.07 9.53"}}, "notes": ["SiH3OC(CF3)(CHC(CF3)(O))* is taken as it lands from the gas, with no full bond from its Si to the slab. A form with one may be much lower, and may be the one in which it lands on another face.", "Whatever has over nine atoms other than H is in a wider cell than the rest. Each energy is taken against its own cell's clean slab.", "Past the top further bonds part, to give hfac* + SiH* + 2 H*, so the path doesn't end at the equation's products, and any backward rate follows only from detailed balance.", "In RPBE the reactant lies above the free molecule at this structure, so that method's rates here mean little."], "doubts": ["Some of these results are doubtful; see the notes after them."], "notes_on_the_results": {"doubts": ["On PET-MAD the molecule broke as it landed in 94 of 112 tries, so it probably also has a faster way to split than this one."]}, "run_times": ["a search for a fragment's poses with the learned potential PET-MAD (168 atoms): 2,885 s on 16 vCPUs (AMD EPYC).", "a search for a step's saddles with the learned potential PET-MAD (168 atoms): 6,430 s on 16 vCPUs (AMD EPYC).", "rev-vdW-DF2 search for a saddle and its ends in our DFT code, with the learned potential PET-MAD choosing the steps (168 atoms): 38,184 s on 16 vCPUs (Intel Xeon).", "rev-vdW-DF2 relaxation of a slab in our DFT code (150 atoms): 177 s on 16 vCPUs (AMD EPYC).", "a run of our DFT code that needed more memory, 2 runs (150 to 168 atoms): 482 to 597 s each on 16 vCPUs (Intel Xeon).", "rev-vdW-DF2 single point on a slab in our DFT code, with a search for lower electronic states, 2 runs (150 to 168 atoms): 1,203 to 1,518 s each on 32 vCPUs (Intel Xeon).", "r²SCAN+rVV10 single point on a slab in our DFT code, with a search for lower electronic states, 2 runs (150 to 168 atoms): 2,498 to 3,725 s each on 16 vCPUs (Intel Xeon).", "optB88-vdW single point on a slab in our DFT code, with a search for lower electronic states, 2 runs (150 to 168 atoms): 264 to 545 s each on 16 vCPUs (AMD EPYC, Intel Xeon).", "RPBE single point on a slab in our DFT code, with a search for lower electronic states, 2 runs (150 to 168 atoms): 286 to 535 s each on 16 vCPUs (Intel Xeon).", "rev-vdW-DF2 single point on a slab in our DFT code, with a search for lower electronic states (150 atoms): 132 s on 16 vCPUs (AMD EPYC).", "searches for saddles and their ends with a learned potential, and not DFT (168 atoms): 10 s on one shared H100.", "rev-vdW-DF2 relaxation of a held top in our DFT code, with the learned potential PET-MAD choosing the steps (168 atoms): 305 s on 16 vCPUs (Intel Xeon).", "rev-vdW-DF2 force constants of an adsorbate by finite differences in our DFT code, 3 runs (168 atoms): 2,593 to 5,047 s each on 16 vCPUs (AMD EPYC, Intel Xeon)."]}